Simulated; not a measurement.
{"formula": "Mg3PtGa3", "space_group": "C2/m", "property": "plasma frequency and Fermi velocity", "method": {"name": "r²SCAN", "program": "The DFT code and BoltzTraP2 26.3.1", "known_error": "In our tests on 28 metals, its plasma frequencies missed the measured ones by 13% in the median and were mostly too high, most of all in the magnets Fe and FeSn, at 1.7 and 2.6 times the measured."}, "notes": ["BoltzTraP2 interpolated the bands from 1840 irreducible k-points. The sums over the Fermi surface are at 300 K, without spin–orbit coupling. The plasma frequency is Drude's, unscreened. All electrons are taken to have one mean free path λ, which isn't calculated. Correlations that make electrons heavier are left out."], "values": {"plasma_frequency_eV": 5.02, "rms_fermi_velocity_1e5_m_per_s": 8.22, "resistivity_times_mean_free_path_1e-16_ohm_m2": 17.4, "lowest_plasma_frequency_eV": 3.7, "highest_plasma_frequency_eV": 6.27, "resistivity_times_mean_free_path_along_best_axis_1e-16_ohm_m2": 12.2, "resistivity_times_mean_free_path_along_worst_axis_1e-16_ohm_m2": 28.1}, "structure": {"cell": {"a": 9.996, "b": 3.472, "c": 15.131, "beta": 105.15}, "sites": [["Mg", "4i", -0.0027, 0, 0.3673], ["Mg", "4i", 0.125, 0, 0.924], ["Mg", "4i", 0.248, 0, 0.2323], ["Pt", "4i", 0.2837, 0, 0.6329], ["Ga", "4i", 0.354, 0, 0.4768], ["Ga", "4i", 0.3958, 0, 0.9264], ["Ga", "4i", 0.4832, 0, 0.78]], "relaxed_in": "r²SCAN", "starting_structure": "a calculated one from the Alexandria database"}, "ground_state": {"method": "r²SCAN", "program": "dft", "energy_above_hull_meV_per_atom": 39, "magnetic_order": "none"}, "notes_on_the_results": {"notes": ["The plasma frequency is 6.27 eV along b, 4.76 along c and 3.70 normal to the bc plane, with a root mean square of 5.02. On their own k-mesh, these sums have 0.26 states per eV and atom at the Fermi level.", "The resistivity times λ is 12.2 × 10⁻¹⁶ Ω m² along b, 18.4 at 2° from c and 28.1 at 2° from the normal to the bc plane, with a harmonic mean of 17.4."]}, "run_times": {"this_property": ["r²SCAN single point with band energies, 8 runs (14 atoms, 216 k-points): from 15 s (bands at 111 k-points) to 55 s (bands at 920 k-points) on 16 vCPUs, summing to 4.5 min.", "BoltzTraP2, band interpolation and Boltzmann transport, 4 runs (14 atoms): from 8 s (7 bands, 111 irreducible k-points) to 33 s (8 bands, 1,840 irreducible k-points) on 4 vCPUs (Intel Xeon), summing to 77 s.", "Together these used 77 vCPU-minutes."]}}